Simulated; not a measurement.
{"material": "amorphous Ti₀.₆Al₀.₄O₁.₃₁N₀.₃₃ on monolayer MoS₂", "family": "amorphous insulators on monolayer channels", "design": {"channel": "MoS2", "host": "Ti", "guest": "Al", "share": 0.4, "nitrogen": 0.2}, "what": "one cell of amorphous Ti₀.₆Al₀.₄O₁.₃₁N₀.₃₃", "formula": "Al17Ti26N15O55", "method": "Quenched from the melt with the learned potential PET-MAD, which also gave the vibrations, and relaxed with its cell in r²SCAN (our DFT code). The gap with vibrations is from one snapshot, so its difference from the gap at rest is noisy. A gap is at Γ. It passes over one filled level for every 20 anions, and up to as many empty ones that are spread over fewer than ten atoms. The optical permittivity is from r²SCAN in VASP.", "check_against_measurements": {"summary": "This method failed its check, against 20 barriers for holes by photoemission on MoS₂ and WS₂ of one or more layers. A change of insulator was 1.31 eV off (root mean square), where 0.5 was allowed and predicting no change gives 1.28. The values were 1.0 eV off, and the worst, one each of TiO₂ and ZnO, 2.5 eV. Three changes of channel on silica were 0.95 eV off, against 0.57. Six conduction edges by internal photoemission were from 0.4 eV too low to 1.4 eV too high. These figures are from before hydrogen was tethered to the anions in the melt. The channel's gap, which the barrier for electrons subtracts, is unchecked, as are the density, the permittivity and the bonds.", "properties": {}}, "caveats": ["By our own rule, a cell is partly crystallised if its cations' strongest Bragg peak is over half a perfect crystal's. Glassy ones have 0.15 to 0.4 of it, and some lie between.", "The hybrid's gaps of these glasses can miss those of real films by about 2 eV either way. Silica's is 9.9 eV against a measured 8.9 (Afanas'ev and Stesmans, 2000)."], "quench_ps": 13.8, "partly_crystallised": false, "density_g_cm3": 3.386, "optical_permittivity_zz": 4.803, "gap_ev": {"r2scan": 2.547, "hse06": 3.537, "dielectric_dependent_pbe0": 3.936, "dielectric_dependent_pbe0_with_vibrations": 4.036}, "cations": {"Al": {"anions_around": 4.353, "median_bond_angstrom": 1.808}, "Ti": {"anions_around": 5.385, "median_bond_angstrom": 1.963}}, "largest_force_left_ev_angstrom": 0.034, "structure_from_learned_potential": {"lattice_angstrom": [[11.199, 0.0, 0.0], [0.0, 11.199, 0.0], [0.0, 0.0, 11.199]], "sites_fractional": [["O", 0.7936, 0.1959, 0.5789], ["O", 0.9158, 0.7384, 0.529], ["Ti", 0.8997, 0.0769, 0.5556], ["Ti", 0.1213, 0.5763, 0.0546], ["Al", 0.6507, 0.1771, 0.5142], ["O", 0.1341, 0.799, 0.7963], ["N", 0.0197, 0.4434, 0.0702], ["Ti", 0.2501, 0.8462, 0.6975], ["Al", 0.3587, 0.5175, 0.5336], ["N", 0.1323, 0.2247, 0.0694], ["Al", 0.9855, 0.0855, 0.838], ["O", 0.4462, 0.4506, 0.8415], ["O", 0.404, 0.3777, 0.4559], ["Al", 0.1996, 0.0671, 0.5316], ["Al", 0.3746, 0.4868, 0.9824], ["Al", 0.756, 0.3887, 0.8562], ["Ti", 0.2206, 0.3318, 0.1683], ["O", 0.0753, 0.0291, 0.1927], ["Al", 0.6131, 0.841, 0.0912], ["O", 0.9346, 0.0181, 0.7081], ["N", 0.5161, 0.0979, 0.8728], ["O", 0.6402, 0.3659, 0.7427], ["Ti", 0.7734, 0.8967, 0.6993], ["Ti", 0.4904, 0.7304, 0.7036], ["O", 0.7533, 0.538, 0.9089], ["N", 0.921, 0.8187, 0.0537], ["O", 0.907, 0.3391, 0.8656], ["Al", 0.2781, 0.7471, 0.408], ["O", 0.7341, 0.5628, 0.5338], ["O", 0.5977, 0.3693, 0.235], ["O", 0.2576, 0.5895, 0.9192], ["N", 0.7991, 0.9538, 0.5284], ["Ti", 0.9121, 0.572, 0.5633], ["O", 0.6893, 0.7262, 0.0084], ["O", 0.6627, 0.7642, 0.4156], ["Ti", 0.6116, 0.5539, 0.1938], ["Ti", 0.0284, 0.7822, 0.2002], ["N", 0.857, 0.1131, 0.9391], ["O", 0.3149, 0.6776, 0.6941], ["O", 0.2734, 0.4512, 0.653], ["N", 0.1593, 0.8327, 0.3194], ["O", 0.2636, 0.4803, 0.106], ["Al", 0.8069, 0.822, 0.4368], ["Ti", 0.8438, 0.6978, 0.9419], ["O", 0.5348, 0.6635, 0.8329], ["O", 0.5467, 0.105, 0.6089], ["N", 0.8482, 0.462, 0.6811], ["O", 0.3001, 0.0226, 0.1457], ["Ti", 0.5001, 0.3037, 0.8387], ["Ti", 0.4981, 0.2866, 0.1313], ["O", 0.2788, 0.029, 0.9285], ["O", 0.2839, 0.597, 0.4276], ["Ti", 0.992, 0.4013, 0.7227], ["O", 0.7046, 0.0213, 0.783], ["O", 0.405, 0.3117, 0.9995], ["N", 0.0403, 0.6214, 0.2071], ["O", 0.361, 0.2458, 0.7631], ["Al", 0.174, 0.0643, 0.045], ["Al", 0.6122, 0.5994, 0.9474], ["O", 0.4942, 0.6031, 0.5778], ["Al", 0.5454, 0.3849, 0.3823], ["N", 0.6239, 0.8367, 0.6701], ["O", 0.1554, 0.7746, 0.0698], ["Ti", 0.679, 0.1099, 0.9354], ["N", 0.3658, 0.2681, 0.2364], ["O", 0.0516, 0.9905, 0.9544], ["O", 0.4114, 0.8786, 0.7411], ["O", 0.4118, 0.8216, 0.3899], ["O", 0.0913, 0.1978, 0.8033], ["O", 0.6348, 0.3401, 0.5009], ["O", 0.5643, 0.1344, 0.1129], ["Ti", 0.9662, 0.158, 0.242], ["Ti", 0.87, 0.9955, 0.0548], ["Ti", 0.0661, 0.8154, 0.9462], ["Ti", 0.0165, 0.3334, 0.4203], ["N", 0.1391, 0.412, 0.8321], ["O", 0.8461, 0.7843, 0.8099], ["Al", 0.2152, 0.9832, 0.2694], ["Ti", 0.2992, 0.2561, 0.3941], ["O", 0.0512, 0.5619, 0.6676], ["Al", 0.6096, 0.63, 0.4766], ["O", 0.2337, 0.2184, 0.5575], ["Al", 0.6619, 0.0806, 0.2357], ["O", 0.0103, 0.6453, 0.9334], ["O", 0.5678, 0.7194, 0.1996], ["O", 0.7082, 0.9628, 0.0274], ["Al", 0.546, 0.8195, 0.3197], ["Ti", 0.4165, 0.0234, 0.0051], ["O", 0.6198, 0.148, 0.3665], ["Ti", 0.2037, 0.5673, 0.7609], ["O", 0.6165, 0.9297, 0.2352], ["N", 0.5227, 0.5208, 0.0594], ["O", 0.9213, 0.8311, 0.3268], ["O", 0.5579, 0.5428, 0.3587], ["O", 0.9704, 0.1672, 0.408], ["O", 0.06, 0.9937, 0.5011], ["O", 0.9317, 0.3277, 0.2619], ["Ti", 0.9299, 0.4899, 0.2112], ["O", 0.7797, 0.5428, 0.1821], ["O", 0.4787, 0.8803, 0.0191], ["O", 0.2628, 0.0767, 0.3875], ["Ti", 0.0545, 0.324, 0.9489], ["Ti", 0.0536, 0.8403, 0.4566], ["Al", 0.7071, 0.422, 0.6118], ["O", 0.0341, 0.3214, 0.5868], ["O", 0.1906, 0.7963, 0.541], ["O", 0.2345, 0.0004, 0.6629], ["Ti", 0.2212, 0.2874, 0.7147], ["O", 0.6598, 0.2844, 0.9431], ["N", 0.8282, 0.0894, 0.1993], ["N", 0.1619, 0.328, 0.334], ["O", 0.9514, 0.4918, 0.4218], ["Ti", 0.5397, 0.0017, 0.7292]]}, "structure_after_r2scan": {"lattice_angstrom": [[11.01, -0.196, 0.534], [-0.196, 11.002, -0.102], [0.534, -0.102, 11.34]], "sites_fractional": [["O", 0.7926, 0.2318, 0.5663], ["O", 0.9012, 0.7597, 0.554], ["Ti", 0.9053, 0.1009, 0.5535], ["Ti", 0.1179, 0.5858, 0.0409], ["Al", 0.6472, 0.1836, 0.5163], ["O", 0.1058, 0.8328, 0.779], ["N", 0.9967, 0.4509, 0.0472], ["Ti", 0.2472, 0.8451, 0.6929], ["Al", 0.3768, 0.5116, 0.5189], ["N", 0.113, 0.2239, 0.0726], ["Al", 0.9725, 0.0873, 0.8364], ["O", 0.4466, 0.4489, 0.8377], ["O", 0.4104, 0.3706, 0.4368], ["Al", 0.2248, 0.0598, 0.5177], ["Al", 0.3704, 0.4887, 0.9812], ["Al", 0.7533, 0.3922, 0.848], ["Ti", 0.2421, 0.3196, 0.1439], ["O", 0.0801, 0.0183, 0.1933], ["Al", 0.5999, 0.8384, 0.1126], ["O", 0.9239, 0.0335, 0.7042], ["N", 0.4964, 0.0816, 0.8908], ["O", 0.6463, 0.3474, 0.7419], ["Ti", 0.7794, 0.9029, 0.7059], ["Ti", 0.4915, 0.7271, 0.7173], ["O", 0.7538, 0.5409, 0.9097], ["N", 0.9228, 0.8229, 0.0614], ["O", 0.9011, 0.3295, 0.8539], ["Al", 0.2789, 0.7452, 0.4127], ["O", 0.7548, 0.5468, 0.5279], ["O", 0.6091, 0.3733, 0.2191], ["O", 0.26, 0.5869, 0.9143], ["N", 0.7993, 0.98, 0.5265], ["Ti", 0.9178, 0.586, 0.5785], ["O", 0.6842, 0.7226, 0.0284], ["O", 0.6665, 0.7611, 0.4265], ["Ti", 0.6055, 0.5572, 0.1977], ["Ti", 0.0307, 0.7827, 0.2026], ["N", 0.8387, 0.1211, 0.9433], ["O", 0.3118, 0.6873, 0.6957], ["O", 0.2865, 0.4461, 0.6459], ["N", 0.1697, 0.8299, 0.3172], ["O", 0.244, 0.4816, 0.102], ["Al", 0.8051, 0.8327, 0.4526], ["Ti", 0.8475, 0.7062, 0.95], ["O", 0.5356, 0.6646, 0.8438], ["O", 0.5512, 0.0964, 0.6135], ["N", 0.8486, 0.4682, 0.6908], ["O", 0.3009, 0.0325, 0.1148], ["Ti", 0.4926, 0.2999, 0.8336], ["Ti", 0.5186, 0.3067, 0.1039], ["O", 0.2249, 0.953, 0.9337], ["O", 0.3, 0.5944, 0.4267], ["Ti", 0.9937, 0.4012, 0.7152], ["O", 0.6978, 0.0236, 0.7889], ["O", 0.382, 0.316, 0.0022], ["N", 0.0278, 0.6179, 0.2032], ["O", 0.3634, 0.2344, 0.7562], ["Al", 0.1567, 0.0615, 0.0438], ["Al", 0.6108, 0.6023, 0.9529], ["O", 0.5007, 0.6017, 0.5839], ["Al", 0.5664, 0.3573, 0.3738], ["N", 0.6251, 0.8381, 0.6736], ["O", 0.1559, 0.7667, 0.0684], ["Ti", 0.6655, 0.1091, 0.9534], ["N", 0.3821, 0.2681, 0.2191], ["O", 0.0227, 0.0045, 0.9592], ["O", 0.4068, 0.8744, 0.7824], ["O", 0.4088, 0.8353, 0.4221], ["O", 0.1013, 0.1819, 0.802], ["O", 0.6177, 0.3446, 0.5144], ["O", 0.5958, 0.1529, 0.1162], ["Ti", 0.9773, 0.1646, 0.2353], ["Ti", 0.858, 0.9959, 0.0563], ["Ti", 0.0807, 0.8339, 0.9443], ["Ti", 0.0259, 0.343, 0.4159], ["N", 0.1355, 0.4031, 0.8246], ["O", 0.8374, 0.801, 0.8251], ["Al", 0.2249, 0.9817, 0.2522], ["Ti", 0.3051, 0.2569, 0.371], ["O", 0.0626, 0.5631, 0.6753], ["Al", 0.629, 0.6129, 0.4815], ["O", 0.2445, 0.2144, 0.5489], ["Al", 0.6613, 0.0927, 0.2391], ["O", 0.0199, 0.6596, 0.9236], ["O", 0.5529, 0.7197, 0.2252], ["O", 0.6963, 0.958, 0.0359], ["Al", 0.548, 0.822, 0.3478], ["Ti", 0.3891, 0.963, 0.9698], ["O", 0.6147, 0.1809, 0.3656], ["Ti", 0.2079, 0.5536, 0.756], ["O", 0.6093, 0.9383, 0.253], ["N", 0.5153, 0.512, 0.0643], ["O", 0.9266, 0.8299, 0.3406], ["O", 0.5776, 0.5282, 0.3653], ["O", 0.9744, 0.1675, 0.3984], ["O", 0.0715, 0.0032, 0.5081], ["O", 0.9306, 0.341, 0.277], ["Ti", 0.9163, 0.487, 0.1934], ["O", 0.7725, 0.5577, 0.1749], ["O", 0.4664, 0.8543, 0.0421], ["O", 0.2764, 0.0759, 0.3661], ["Ti", 0.0398, 0.3195, 0.9447], ["Ti", 0.0549, 0.8477, 0.4592], ["Al", 0.7297, 0.3938, 0.6047], ["O", 0.0324, 0.3053, 0.5856], ["O", 0.1737, 0.7866, 0.5428], ["O", 0.2861, 0.9887, 0.6288], ["Ti", 0.2267, 0.2758, 0.7055], ["O", 0.6362, 0.293, 0.9456], ["N", 0.8342, 0.0928, 0.201], ["N", 0.1675, 0.3234, 0.3159], ["O", 0.9889, 0.5062, 0.4517], ["Ti", 0.5394, 0.9956, 0.735]]}, "run_times": ["r²SCAN and HSE06 on the channel in our DFT code, 2 runs (3 to 12 atoms): 8 to 30 s each on 16 vCPUs (AMD EPYC, Intel Xeon).", "melt, quench and vibrations of the glass with PET-MAD, 6 runs (113 atoms): 2,168 to 2,522 s each on 4 vCPUs (AMD EPYC).", "r²SCAN relaxation of the glass in our DFT code, 6 runs (113 atoms): 167 to 405 s each on 16 vCPUs (AMD EPYC).", "levels of the glass in our DFT code, once with HSE06 and twice with dielectric-dependent PBE0, 6 runs (113 atoms): 257 to 514 s each on 16 vCPUs (AMD EPYC).", "melt and quench of the film with PET-MAD, 16 runs (138 atoms): 1,453 to 4,272 s each on 4 vCPUs (AMD EPYC, Intel Xeon).", "relaxation of the sheet on the film with PET-MAD and D3, 16 runs (174 atoms): 277 to 660 s each on 4 vCPUs (AMD EPYC, Intel Xeon).", "r²SCAN+rVV10 relaxation of the stack in our DFT code, 16 runs (174 atoms): 69 to 223 s each on 16 vCPUs (AMD EPYC, Intel Xeon)."]}